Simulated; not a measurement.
{"formula": "AgAuTe4", "space_group": "P2/c", "property": "the phonon spectrum, its stability, and the vibrational entropy and zero-point energy", "method": {"name": "harmonic phonons, starting from the crystal as relaxed in r²SCAN+rVV10", "program": "dft", "settings": {"functional": "PBEsol"}, "run_in": "PBEsol", "as_run": ["The crystal was first relaxed again in that method, from 28.36 to 26.81 Å³ per atom."], "by_quantity": ["standard entropy: PBEsol, harmonic, at 298 K, on the crystal relaxed again in that", "heat capacity: PBEsol, harmonic, at constant volume, at 298 K, on the crystal relaxed again in that", "highest phonon at Γ without LO–TO splitting: PBEsol, harmonic, on the crystal relaxed again in that"], "in_general": "Force constants come from frozen waves, after relaxing the crystal again if the functional is another, and the LO–TO splitting from Born charges. Anharmonicity is left out, so a structure that heat keeps stable can have imaginary modes. Soft modes depend strongly on the cell, and therefore on the functional. Nine in ten simple crystals' entropies lie within 6% of measured ones (76 tests; CRC Handbook; Robie and Hemingway, 1995). The DFT code gives the forces and Born charges. Our own scripts find the force constants and frequencies at the calculated wavevectors. phonopy interpolates between them, and the scripts sum over its modes."}, "notes": ["Dispersion: every mode's frequency in cm⁻¹ along three lines from Γ, in the reciprocal axes of the conventional cell, up to the wave that doubles the primitive cell. A point with * is interpolated. On a superlattice under 10 Å across, a low mode with * can be off by half or more, as one was in HfVGe."], "values": {"has_no_imaginary_phonon_by_PBEsol": true, "lowest_optical_phonon_at_Γ_(negative_if_imaginary)_by_PBEsol_in_cm⁻¹": 47, "highest_phonon_at_Γ_without_the_LO_shift_by_PBEsol_in_cm⁻¹": 168, "lowest_phonon_among_the_waves_that_double_the_cell_(negative_if_imaginary)_by_PBEsol_in_cm⁻¹": 29, "most_imaginary_phonon_(negative_or_0_if_there_is_none)_by_PBEsol_in_cm⁻¹": 0, "top_of_the_phonon_spectrum_by_PBEsol_in_cm⁻¹": 172, "mean_phonon_frequency_by_PBEsol_in_cm⁻¹": 97, "ratio_of_the_lowest_phonon_gap's_upper_edge_to_its_lower_(1_if_there_is_no_gap)_by_PBEsol": 1.13, "zero-point_energy_by_PBEsol_in_meV_per_atom": 18.0, "vibrational_entropy_at_298_K_by_PBEsol_in_J/(K·mol_of_atoms)": 46.9, "harmonic_heat_capacity_at_298_K_by_PBEsol_in_J/(K·mol_of_atoms)": 24.4}, "structure": {"cell": {"a": 8.928, "b": 4.51, "c": 10.204, "beta": 124.06}, "sites": [["Ag", "2e", 0, 0.0196, 0.25], ["Au", "2b", 0.5, 0.5, 0], ["Te", "4g", 0.2036, 0.4686, 0.2046], ["Te", "4g", 0.3071, 0.0992, 0.0453]], "relaxed_in": "r²SCAN+rVV10", "starting_structure": "a measured one from the Crystallography Open Database"}, "notes_on_the_results": {"notes": ["Harmonic phonons with PBEsol, by frozen waves at 8 distinct wavevectors, interpolated by phonopy from a superlattice that is at least 8 Å across. The crystal was first relaxed again in that method, from 28.36 to 26.81 Å³ per atom. The electrons are smeared by 0.15 eV, which weakens any anomaly that comes from the Fermi surface.", "Structure in PBEsol: {\"group\": \"P2/c\", \"cell\": {\"a\": 8.839, \"b\": 4.356, \"c\": 10.122, \"beta\": 124.37}, \"sites\": [[\"Ag\", \"2e\", 0, 0.0088, 0.25], [\"Au\", \"2b\", 0.5, 0.5, 0], [\"Te\", \"4g\", 0.1954, 0.4775, 0.2021], [\"Te\", \"4g\", 0.3118, 0.0747, 0.0494]]} Neighbours: Ag has 6 Te (2 at 2.74, 2 at 2.89 and 2 at 3.09 Å) [AgTe₆ octahedron, uneven bonds, angles 77 to 103°]. Au has 6 Te (2 at 2.68, 2 at 2.72 and 2 at 3.20 Å). Te1 has 1 Au at 2.68 Å, 1 Te at 2.88 Å and 2 Ag at 2.89 and 3.09 Å. Te2 has 2 Au at 2.72 and 3.20 Å, 1 Ag at 2.74 Å and 1 Te at 2.88 Å.", "Stability: no mode is imaginary at the wavevectors that were calculated, and the interpolation finds none between them, though it can miss a weak instability to a uniform strain.", "At Γ the optical modes are at 47, 49, 50, 50, 56, 57, 58, 59, 63, 64, 65, 72, 73, 89, 96, 97, 99, 105, 105, 105, 119, 121, 122, 126, 128, 130, 145, 154, 154, 163, 166, 167 and 168 cm⁻¹. The whole spectrum's top is 172 cm⁻¹.", "On the zone's boundary, where a wave doubles the cell, the lowest mode at each point is 29 cm⁻¹ at q = (0, 0, 1/2), 29 cm⁻¹ at q = (1/2, 0, 1/2), 30 cm⁻¹ at q = (1/2, 0, 0), 37 cm⁻¹ at q = (0, 1/2, 0), 41 cm⁻¹ at q = (1/2, 1/2, 1/2), 42 cm⁻¹ at q = (1/2, 1/2, 0) and 44 cm⁻¹ at q = (0, 1/2, 1/2). The softest has 60% of its kinetic energy on Te, 27% on Au and 13% on Ag, and moves the atoms mostly along b. Here q is in the reciprocal axes of the conventional cell.", "Branches, with each element's share of their kinetic energy: 16 from 0 to 79 cm⁻¹ (55% Te, 24% Au, 21% Ag); 14 from 89 to 145 cm⁻¹ (88% Te, 11% Ag); 6 from 152 to 172 cm⁻¹ (47% Te, 33% Au, 20% Ag). The widest gap between them spans 10 cm⁻¹. The lowest gap runs from 79 to 89 cm⁻¹, and the frequency of its upper edge is 1.13 times that of its lower edge.", "The mean frequency is 97 cm⁻¹. By element it is 91 for Ag, 91 for Au and 100 for Te. At 298 K the root-mean-square displacement along one axis, averaged over all directions, is 0.125 Å for Ag, 0.108 Å for Au and 0.109 Å for Te. On a superlattice under 10 Å across they may be off by 5% or more, since it has few of the long waves on which they rest.", "The zero-point energy is 18.0 meV per atom, and the vibrational free energy, with it, is −66 meV per atom at 298 K, −243 at 600 K and −537 at 1000 K. At 298 K the entropy is 46.9 and the heat capacity at constant volume 24.4 J/(K·mol of atoms), which is 98% of 3R. These leave out anharmonicity, thermal expansion and the electrons' part.", "Along (ζ, 0, 0), ζ = 0: 0 (×3), 47, 49, 50, 50, 56, 57, 58, 59, 63, 64, 65, 72, 73, 89, 96, 97, 99, 105 (×2), 105, 119, 121, 122, 126, 128, 130, 145, 154, 154, 163, 166, 167, 168; ζ = 1/4*: 16, 21, 31, 47, 48, 48, 51, 52, 53, 58, 59, 65, 70, 71, 73, 74, 94, 98, 98, 100, 104, 107, 111, 114, 119, 123, 129, 129, 131, 142, 153, 155, 164, 165, 168, 168; ζ = 1/2: 30, 36, 40, 44, 45, 48, 50, 52, 53, 58, 64, 64, 65, 74, 77, 78, 97, 98, 100, 103, 105, 107, 111, 113, 120, 125, 129 (×2), 134, 140, 152, 155, 164, 166, 169, 170.", "Along (0, ζ, 0), ζ = 0: as above; ζ = 1/4*: 25, 31, 39, 47, 47, 55, 56, 58, 58, 59, 63, 63, 66, 68, 73, 74, 93, 94, 99, 101, 104, 107, 108, 118, 122, 126, 128, 131, 133, 142, 154, 156, 163, 166, 168, 169; ζ = 1/2: 37, 41, 43, 52, 52, 54, 55, 57, 59, 60, 64, 66 (×2), 68, 77, 79, 98, 99, 103, 103, 105, 108, 110, 111, 117, 125, 135, 135, 138, 144, 154, 158, 163, 164, 169, 170.", "Along (0, 0, ζ), ζ = 0: as above; ζ = 1/4*: 15, 17, 31, 42, 44, 50, 52, 55, 57, 59, 62, 64, 67, 71, 73, 74, 92, 97, 100, 101, 104, 106, 107, 114, 119, 122, 129, 129 (×2), 141, 154 (×2), 164, 166, 168, 168; ζ = 1/2: 29 (×2), 32 (×2), 48 (×2), 57 (×2), 58 (×2), 63 (×2), 71 (×2), 75 (×2), 95 (×2), 103 (×2), 105 (×2), 111 (×2), 120 (×2), 128 (×2), 135 (×2), 155 (×2), 166 (×2), 168 (×2)."]}, "run_times": {"this_calculation": ["PBEsol single point (12 atoms, 32 k-points): 6 s on 4 vCPUs (AMD EPYC).", "PBEsol single point, 93 runs: from 10 s (12 atoms, 300 k-points) to 3.4 min (24 atoms, 144 k-points) on 16 vCPUs, summing to 1.7 h.", "PBEsol relaxation (12 atoms, 120 k-points, 8 steps): 14 s on 16 vCPUs (AMD EPYC).", "phonopy, phonon spectrum and thermal properties from given force constants (12 atoms): 3 s on 4 vCPUs (AMD EPYC).", "phonopy, phonon dispersion from given force constants (12 atoms): 2 s on 4 vCPUs (AMD EPYC).", "Together these used 27 vCPU-hours."]}}